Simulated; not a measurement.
{"formula": "InSn3", "space_group": "P2_1/m", "property": "plasma frequency and Fermi velocity", "method": {"name": "r²SCAN", "program": "The DFT code and BoltzTraP2 26.3.1", "known_error": "In our tests on 28 metals, its plasma frequencies missed the measured ones by 13% in the median and were mostly too high, most of all in the magnets Fe and FeSn, at 1.7 and 2.6 times the measured."}, "notes": ["BoltzTraP2 interpolated the bands from 4956 irreducible k-points. The sums over the Fermi surface are at 300 K, without spin–orbit coupling. The plasma frequency is Drude's, unscreened. All electrons are taken to have one mean free path λ, which isn't calculated. Correlations that make electrons heavier are left out.", "The remaining notes are on the crystal's structure and ground state.", "r²SCAN puts grey tin, the reference for Sn, about 0.1 eV per atom too far below white tin, the metal (against the real difference in Mehl et al., arXiv:2010.07168). So a metal's formation energy can be about 0.1 eV too high for each Sn atom, as our fit to measured intermetallics also finds, with a wide scatter. That changes its energy above the hull only where elemental Sn is a competing phase."], "caution": "The crystal's structure or ground state is in some doubt; see the notes after the results.", "values": {"plasma_frequency_eV": 6.36, "rms_fermi_velocity_1e5_m_per_s": 9.71, "resistivity_times_mean_free_path_1e-16_ohm_m2": 12.5, "lowest_plasma_frequency_eV": 5.54, "highest_plasma_frequency_eV": 7.04, "resistivity_times_mean_free_path_along_best_axis_1e-16_ohm_m2": 10.3, "resistivity_times_mean_free_path_along_worst_axis_1e-16_ohm_m2": 15.4}, "structure": {"cell": {"a": 6.684, "b": 3.45, "c": 9.899, "beta": 92.92}, "sites": [["In", "2e", 0.0333, 0.25, 0.3093], ["Sn", "2e", 0.3287, 0.25, 0.5556], ["Sn", "2e", 0.5615, 0.25, 0.1845], ["Sn", "2e", 0.8145, 0.25, 0.9375]], "relaxed_in": "r²SCAN", "starting_structure": "a calculated one from the Alexandria database"}, "ground_state": {"method": "r²SCAN", "program": "dft", "energy_above_hull_meV_per_atom": 156, "magnetic_order": "none"}, "notes_on_the_results": {"notes": ["The plasma frequency is 7.04 eV along b, 6.41 at 9° from [101] and 5.54 at 23° from a, with a root mean square of 6.36. On their own k-mesh, these sums have 0.47 states per eV and atom at the Fermi level.", "The resistivity times λ is 10.3 × 10⁻¹⁶ Ω m² along b, 12.9 at 8° from [101] and 15.4 at 24° from a, with a harmonic mean of 12.5.", "The remaining notes are on the crystal's structure and ground state.", "The crystal's relaxation moved far from the starting structure."]}, "run_times": {"this_property": ["r²SCAN single point with band energies, 11 runs (8 atoms, 192 k-points): from 11 s (bands at 99 k-points) to 71 s (bands at 1,652 k-points) on 16 vCPUs, summing to 5.7 min.", "BoltzTraP2, band interpolation and Boltzmann transport, 4 runs (8 atoms, 9 bands): from 15 s (675 irreducible k-points) to 28 s (252 irreducible k-points) on 4 vCPUs (Intel Xeon), summing to 88 s.", "BoltzTraP2, band interpolation and Boltzmann transport (8 atoms, 9 bands, 4,956 irreducible k-points): 60 s on 32 vCPUs (AMD EPYC).", "Together these used 2.1 vCPU-hours."]}}